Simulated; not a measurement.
{"formula": "Ba2Cu(BO3)2", "space_group": "C2/m", "property": "surface energy and band edges", "of": {"face": "(1 0 0)", "termination": "Ba, with O at 0.38 Å beneath it as cut"}, "method": {"name": "r²SCAN on a slab, with HSE06 for the band edges that are marked so", "program": "dft", "known_error": "Magnets with a gap are untested, and on ten faces of other crystals ionisation energies were on average 0.8 eV too low in r²SCAN and 0.4 eV off in HSE06, and up to 1.7 and 1.1 too low."}, "notes": ["The slab was started in the crystal's magnetic order, and no other was tried at the face.", "The moments are sizes, for each element's outermost atoms, however deep those lie. Each is within a sphere whose radius is about 0.4 of its atom's shortest bond, so a change in that bond at the face changes the value by that alone.", "The cut breaks 19.3 Ba–O (2.66 to 2.82 Å) bonds per nm², for the two new faces together.", "The slab's atoms weren't shaken in DFT, so any distortion that orders the orbitals at the face may have been missed. In our tests with a U on six faces whose ions have a choice of orbitals, shaking lowered two surface energies, by 12 and 23%.", "The slab is bare and stoichiometric. A learned potential (PET-OMat) chose its cut and starting positions, from which r²SCAN relaxed it, with its middle held. A reconstruction may have been missed.", "The remaining notes are on the crystal's structure and ground state.", "r²SCAN can choose the wrong magnetic order, or give one to a crystal that really has none."], "caution": "The crystal's structure or ground state is in some doubt; see the notes after the results.", "structure": {"cell": {"a": 10.695, "b": 5.044, "c": 6.171, "beta": 115.59}, "sites": [["Ba", "4i", 0.1945, 0, 0.6961], ["Cu", "2a", 0, 0, 0], ["B", "4i", 0.4816, 0, 0.2233], ["O", "4i", 0.3447, 0, 0.1709], ["O", "8j", 0.0561, 0.2644, 0.255]], "relaxed_in": "r²SCAN", "starting_structure": "a calculated one from the Alexandria database", "slab": {"atoms": 110, "thickness_A": 24.1, "surface_cell": {"a": 7.97, "b": 7.97, "gamma": 78.5}}}, "values": {"surface_energy_J_per_m2": 0.71, "ionisation_energy_eV": 3.58, "electron_affinity_eV": 1.79, "ionisation_energy_hse06_eV": 4.49, "electron_affinity_hse06_eV": 0.61, "gap_at_face_eV": 1.79, "tensile_surface_stress_averaged_over_directions_N_per_m": 1.1, "outer_atoms_move_out_from_slab_middle_A": {"Ba": -0.24}, "moment_within_spheres_of_topmost_atoms_μB": {"Cu": 0.63}, "their_moment_within_spheres_in_the_crystal_μB": {"Cu": 0.63}}, "ground_state": {"method": "r²SCAN", "program": "dft", "energy_above_hull_meV_per_atom": 6, "magnetic_order": "antiferromagnetic"}, "notes_on_the_results": {"notes": ["The remaining notes are on the crystal's structure and ground state.", "The crystal lies 6 meV per atom above another structure of this formula, one from the Materials Project in space group Pnma.", "Without a U, the gap in r²SCAN of a compound with moments on an open d shell can be several times too narrow."]}, "run_times": {"this_property": ["The learned potential PET-OMat, first guess at the structure, which DFT may not use (22 atoms): 8 s on 4 vCPUs (AMD EPYC).", "The learned potential PET-OMat, screening and relaxations of candidate slabs, 4 runs: from 2.1 min (at most 96 atoms, 1 face) to 6.5 min (at most 96 atoms, 11 faces) on 16 vCPUs (AMD EPYC), summing to 16 min.", "r²SCAN relaxation in a fixed cell, 6 runs (spin-polarised, cell with vacuum): from 36 s (44 atoms, 6 k-points, 5 steps) to 4.0 min (110 atoms, 9 k-points, 7 steps) on 16 vCPUs (Intel Xeon), summing to 12 min.", "r²SCAN single point, 12 runs (spin-polarised): from 7 s (22 atoms, 45 k-points) to 2.3 min (110 atoms, 9 k-points, cell with vacuum) on 16 vCPUs, summing to 9.0 min.", "r²SCAN single point with band energies, 4 runs (spin-polarised): from 6 s (22 atoms, 24 k-points, bands at 1 k-point) to 5.9 min (110 atoms, 9 k-points, bands at 20 k-points, cell with vacuum) on 16 vCPUs, summing to 13 min.", "HSE06 single point with band energies (22 atoms, 24 k-points, bands at 1 k-point, spin-polarised): 37 s on 16 vCPUs (Intel Xeon).", "HSE06 single point, 3 runs (spin-polarised, cell with vacuum): from 81 s (44 atoms, 4 k-points) to 2.3 min (66 atoms, 4 k-points) on 16 vCPUs, summing to 6.0 min.", "Together these used 15 vCPU-hours.", "These runs were for 3 cuts of its faces together."]}}